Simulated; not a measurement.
{"formula": "Ba2Pt6GeSb", "space_group": "R-3m", "property": "plasma frequency and Fermi velocity", "method": {"name": "r²SCAN", "program": "The DFT code and BoltzTraP2 26.3.1", "known_error": "In our tests on 28 metals, its plasma frequencies missed the measured ones by 13% in the median and were mostly too high, most of all in the magnets Fe and FeSn, at 1.7 and 2.6 times the measured."}, "notes": ["BoltzTraP2 interpolated the bands from 670 irreducible k-points. The sums over the Fermi surface are at 300 K, without spin–orbit coupling. The plasma frequency is Drude's, unscreened. All electrons are taken to have one mean free path λ, which isn't calculated. Correlations that make electrons heavier are left out."], "structure": {"cell": {"a": 6.918, "c": 16.768}, "sites": [["Ba", "6c", 0, 0, 0.2845], ["Pt", "18h", 0.1312, 0.8688, 0.1152], ["Ge", "3a", 0, 0, 0], ["Sb", "3b", 0, 0, 0.5]], "relaxed_in": "r²SCAN", "starting_structure": "a calculated one from the Alexandria database"}, "values": {"plasma_frequency_eV": 3.46, "rms_fermi_velocity_1e5_m_per_s": 5.27, "resistivity_times_mean_free_path_1e-16_ohm_m2": 23.3, "lowest_plasma_frequency_eV": 2.2, "highest_plasma_frequency_eV": 3.95, "resistivity_times_mean_free_path_along_best_axis_1e-16_ohm_m2": 18.2, "resistivity_times_mean_free_path_along_worst_axis_1e-16_ohm_m2": 53.6}, "ground_state": {"method": "r²SCAN", "program": "dft", "energy_above_hull_meV_per_atom": 86, "magnetic_order": "none"}, "notes_on_the_results": {"notes": ["The plasma frequency is 3.95 eV in the ab plane and 2.20 along c, with a root mean square of 3.46. On their own k-mesh, these sums have 0.38 states per eV and atom at the Fermi level.", "The resistivity times λ is 18.2 × 10⁻¹⁶ Ω m² in the ab plane and 53.6 along c, with a harmonic mean of 23.3."]}, "run_times": {"this_property": ["r²SCAN single point with band energies (10 atoms, 6×6×6 k-mesh, bands at 44 k-points): 33 s on 4 vCPUs (Intel Xeon).", "r²SCAN single point with band energies, 6 runs (10 atoms, 6×6×6 k-mesh): from 17 s (bands at 320 k-points) to 60 s (bands at 670 k-points) on 16 vCPUs, summing to 3.9 min.", "BoltzTraP2, band interpolation and Boltzmann transport, 4 runs (10 atoms, 4 bands): from 4 s (44 irreducible k-points) to 8 s (670 irreducible k-points) on 4 vCPUs (AMD EPYC), summing to 21 s.", "Together these used 65 vCPU-minutes."]}}